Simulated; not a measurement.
{"formula": "Sr3SnS4", "space_group": "Pmm2", "property": "spontaneous polarisation and its reversal", "method": {"name": "r²SCAN+rVV10, by the Berry phase along a path from a relaxed non-polar structure, at 0 K", "program": "The DFT code, with our own scripts for that structure, the path, the branch and the barrier", "known_error": "In our tests on 22 ferroelectric phases, the polarisation at 0 K was typically 28% from the one measured at finite temperature and usually too high, by half or more in all five with barriers under 5 meV per atom. At worst it was 6.6 times the measured one in SrBi₂Ta₂O₉ and 3.5 times in Sn₂P₂S₆, or 1.9 and 2.3 times other published values, which we took up only after seeing those misses. No measurement tests the barrier or the field."}, "notes": ["The polarisation is the change from the reference, a non-polar structure halfway to the reversed crystal, on the one branch that the Berry phase follows over 5 points of a path from there to the crystal, which are interpolated and not relaxed. It is the charge that this route carries, and one that moves other atoms, or turns whole molecules, can give another size or the opposite sign.", "The reference was relaxed with its symmetry held, and is given with its own axes, origin and order of sites.", "The shifts of the crystal's sites run from the reference to the crystal, and are measured from the mean of the S atoms.", "The reference is the top of the path. Another route could be easier.", "The ideal field comes from the path's steepest slope of the energy against the polarisation, with the whole crystal turning over at once. Real crystals switch at far lower fields, by moving the walls between domains, if they don't break down first.", "The search went on to far references, which take a large shear, or a shift of over 1.2 Å for some atom or 0.56 Å as a root mean square.", "References were sought only in the crystal's primitive cell. An antipolar order that needs a larger cell wasn't tried, and could lie far lower, even below the crystal.", "Where a cation has a lone pair, as Pb, Bi and Sn can, r²SCAN can greatly overstate the polar distortion, as it did in PbTiO₃ and Sn₂P₂S₆.", "The values leave out spin–orbit coupling."], "caution": "The crystal's structure or ground state is in some doubt; see the notes after the results.", "values": {"spontaneous_polarisation_μC_per_cm2": 13.4, "switching_barrier_upper_bound_meV_per_atom": 6.4, "polar_well_depth_upper_bound_meV_per_atom": 6.4, "ideal_switching_field_upper_bound_MV_per_cm": 4.5, "its_components_along_the_axes_μC_per_cm2": {"c": 13.4}, "quanta_between_branches_μC_per_cm2": {"c": 31.9}, "shifts_along_the_polarisation_Å": {"Sr1": 0.1, "Sr2": 0.09, "Sn": 0.1, "S1": 0.1, "S2": -0.3, "S3": 0.1}, "reference_band_gap_eV": 0.82, "reference_energy_above_the_crystal_meV_per_atom": 6.4, "reference_structure": {"space_group": "P4/mmm", "cell": {"a": 4.216, "c": 11.949}, "sites": [["Sr", "1a", 0, 0, 0], ["Sr", "2h", 0.5, 0.5, 0.2535], ["Sn", "1b", 0, 0, 0.5], ["S", "1c", 0.5, 0.5, 0], ["S", "1d", 0.5, 0.5, 0.5], ["S", "2g", 0, 0, 0.2527]]}}, "structure": {"cell": {"a": 4.207, "b": 11.939, "c": 4.259}, "sites": [["Sr", "1a", 0, 0, 0], ["Sr", "2h", 0.5, 0.2536, 0.4984], ["Sn", "1b", 0, 0.5, 0.0011], ["S", "1c", 0.5, 0, 0.4997], ["S", "1d", 0.5, 0.5, 0.4058], ["S", "2g", 0, 0.252, 0.0009]], "relaxed_in": "r²SCAN+rVV10", "starting_structure": "a calculated one from the Open Quantum Materials Database"}, "ground_state": {"method": "r²SCAN+rVV10", "program": "dft", "energy_above_hull_meV_per_atom": 28, "magnetic_order": "none"}, "notes_on_the_results": {"notes": ["The path has a gap at every point that was calculated.", "A far one, in space group Immm, lies 538 meV per atom above the crystal. It gives no polarisation, since it has no gap, or one under 0.15 eV, in r²SCAN+rVV10 (whose gaps are usually too narrow).", "The remaining notes are on the crystal's structure and ground state.", "At its size, the gap in r²SCAN+rVV10 is typically 20 to 40% too narrow, by our tests, and can be under half the real one."]}, "run_times": {"this_property": ["r²SCAN+rVV10 relaxation (8 atoms, 50 k-points, 6 steps): 20 s on 4 vCPUs (AMD EPYC).", "r²SCAN+rVV10 relaxation, 4 runs (8 atoms): from 10 s (196 k-points, 4 steps) to 34 s (432 k-points, 6 steps) on 16 vCPUs (AMD EPYC), summing to 82 s.", "r²SCAN+rVV10 single point with band energies, 2 runs (8 atoms, 50 k-points): 10 s (bands at 8 k-points) and 12 s (bands at 42 k-points) on 4 vCPUs (AMD EPYC).", "r²SCAN+rVV10 single point with Berry-phase polarisation (8 atoms, 484 k-points): 19 s on 4 vCPUs (AMD EPYC).", "r²SCAN+rVV10 single point with Berry-phase polarisation, 4 runs (8 atoms, 484 k-points): 9 to 17 s each on 16 vCPUs (AMD EPYC), summing to 53 s.", "Together these used 40 vCPU-minutes."]}}